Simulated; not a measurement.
{"formula": "Mg30CoCrO32", "space_group": "P4/mmm", "property": "electric field gradients and quadrupole couplings", "method": {"name": "r²SCAN+U (U = 2.3 eV on Co and 1 eV on Cr)", "program": "dft", "known_error": "In our tests on 74 crystals, none a known magnet or with a U, 83 quadrupole couplings lay typically 10% from the measured ones, but small ones can be far off, and in four salts with nearly degenerate d orbitals Fe's Mössbauer splittings were mostly 1.6 to 3 times too large."}, "notes": ["The gradients are for atoms at rest. Vzz is the tensor's principal value of largest size. A coupling is the size of eQVzz/h, for the isotope's tabulated quadrupole moment Q (Stone, IAEA, INDC(NDS)-0833, 2021). A site's number counts its element's sites in the structure's order.", "The gradients are those of the magnetic state, whose order, uneven filling of the orbitals or slight distortion can give a site a gradient or an asymmetry that the structure's symmetry forbids. Where it makes a site's atoms differ, the largest is given. An NQR line leaves out the hyperfine field of that order, which would split it.", "The remaining notes are on the crystal's structure and ground state.", "In our tests on oxides, the gap in r²SCAN with a U missed measured ones by 0.5 eV on average, and was about as often too wide as too narrow.", "r²SCAN+U can choose the wrong magnetic order, or give one to a crystal that really has none."], "caution": "Some of these results are doubtful; see the notes after them.", "structure": {"cell": {"a": 8.418, "c": 8.413}, "sites": [["Mg", "1a", 0, 0, 0], ["Mg", "1c", 0.5, 0.5, 0], ["Mg", "2e", 0, 0.5, 0.5], ["Mg", "2f", 0, 0.5, 0], ["Mg", "4j", 0.2487, 0.2487, 0], ["Mg", "4k", 0.2452, 0.2452, 0.5], ["Mg", "8s", 0.2468, 0, 0.2522], ["Mg", "8t", 0.2475, 0.5, 0.2491], ["Co", "1b", 0, 0, 0.5], ["Cr", "1d", 0.5, 0.5, 0.5], ["O", "2g", 0, 0, 0.2382], ["O", "2h", 0.5, 0.5, 0.2577], ["O", "4i", 0, 0.5, 0.2497], ["O", "4l", 0.2525, 0, 0], ["O", "4m", 0.264, 0, 0.5], ["O", "4n", 0.2527, 0.5, 0], ["O", "4o", 0.2596, 0.5, 0.5], ["O", "8r", 0.2507, 0.2507, 0.2507]], "relaxed_in": "r²SCAN+U (U = 2.3 eV on Co and 1 eV on Cr)", "starting_structure": "a calculated one from the Materials Project"}, "values": {"sites": {"Mg1": {"Vzz_1e21_V_per_m2": -1.72, "asymmetry": 0.0, "isotope": "25Mg", "quadrupole_coupling_size_MHz": 8.29, "highest_NQR_line_MHz": 2.49}, "Mg2": {"Vzz_1e21_V_per_m2": 1.58, "asymmetry": 0.0, "isotope": "25Mg", "quadrupole_coupling_size_MHz": 7.59, "highest_NQR_line_MHz": 2.28}, "Mg3": {"Vzz_1e21_V_per_m2": -2.5, "asymmetry": 0.85, "isotope": "25Mg", "quadrupole_coupling_size_MHz": 12.0, "highest_NQR_line_MHz": 3.26}, "Mg4": {"Vzz_1e21_V_per_m2": 0.56, "asymmetry": 0.82, "isotope": "25Mg", "quadrupole_coupling_size_MHz": 2.7, "highest_NQR_line_MHz": 0.737}, "Mg5": {"Vzz_1e21_V_per_m2": 0.079, "asymmetry": 0.2, "isotope": "25Mg", "quadrupole_coupling_size_MHz": 0.382, "highest_NQR_line_MHz": 0.114}, "Mg6": {"Vzz_1e21_V_per_m2": 0.25, "asymmetry": 0.26, "isotope": "25Mg", "quadrupole_coupling_size_MHz": 1.2, "highest_NQR_line_MHz": 0.356}, "Mg7": {"Vzz_1e21_V_per_m2": -0.27, "asymmetry": 0.37, "isotope": "25Mg", "quadrupole_coupling_size_MHz": 1.29, "highest_NQR_line_MHz": 0.378}, "Mg8": {"Vzz_1e21_V_per_m2": -0.23, "asymmetry": 0.65, "isotope": "25Mg", "quadrupole_coupling_size_MHz": 1.12, "highest_NQR_line_MHz": 0.315}, "Co": {"Vzz_1e21_V_per_m2": -1.09, "asymmetry": 0.0, "Vzz_axis": "along c (towards a neighbouring O)", "isotope": "59Co", "quadrupole_coupling_size_MHz": 11.1, "highest_NQR_line_MHz": 2.38}, "Cr": {"Vzz_1e21_V_per_m2": 1.06, "asymmetry": 0.0, "isotope": "53Cr", "quadrupole_coupling_size_MHz": 3.85, "highest_NQR_line_MHz": 1.92}, "O1": {"Vzz_1e21_V_per_m2": 0.65, "asymmetry": 0.0, "isotope": "17O", "quadrupole_coupling_size_MHz": 0.402, "highest_NQR_line_MHz": 0.121}, "O2": {"Vzz_1e21_V_per_m2": 3.57, "asymmetry": 0.0, "isotope": "17O", "quadrupole_coupling_size_MHz": 2.21, "highest_NQR_line_MHz": 0.663}, "O3": {"Vzz_1e21_V_per_m2": 0.41, "asymmetry": 0.75, "isotope": "17O", "quadrupole_coupling_size_MHz": 0.255, "highest_NQR_line_MHz": 0.07}, "O4": {"Vzz_1e21_V_per_m2": 0.31, "asymmetry": 0.57, "isotope": "17O", "quadrupole_coupling_size_MHz": 0.19, "highest_NQR_line_MHz": 0.054}, "O5": {"Vzz_1e21_V_per_m2": 0.71, "asymmetry": 0.64, "isotope": "17O", "quadrupole_coupling_size_MHz": 0.441, "highest_NQR_line_MHz": 0.124}, "O6": {"Vzz_1e21_V_per_m2": -0.28, "asymmetry": 0.18, "isotope": "17O", "quadrupole_coupling_size_MHz": 0.172, "highest_NQR_line_MHz": 0.051}, "O7": {"Vzz_1e21_V_per_m2": 3.47, "asymmetry": 0.09, "isotope": "17O", "quadrupole_coupling_size_MHz": 2.15, "highest_NQR_line_MHz": 0.643}, "O8": {"Vzz_1e21_V_per_m2": 0.199, "asymmetry": 0.23, "isotope": "17O", "quadrupole_coupling_size_MHz": 0.123, "highest_NQR_line_MHz": 0.037}}}, "ground_state": {"method": "r²SCAN+U", "program": "dft", "energy_above_hull_meV_per_atom": 29, "magnetic_order": "ferromagnetic", "kind_of_order_is_decided_in_this_method": false}, "notes_on_the_results": {"notes": ["By Löwdin's projections, Co's d orbitals hold 7.97 electrons, and dxy + dx²−y² − (dxz + dyz)/2 − dz² is −0.01, with z along the axis of Vzz. These counts move charge from anions to cations, so they compare only between sites with like neighbours, and to about 0.03 electron. A positive imbalance makes Vzz more positive, but uneven p orbitals, which aren't counted, often outweigh it.", "Where the asymmetry is near 1, Vzz's sign and axis say little.", "The remaining notes are on the crystal's structure and ground state.", "The lowest calculated mixture of competing phases rests on the fitted energy of Co, with which that metal's compounds are usually off by 0.1 eV for each of its atoms, and seldom by over 0.3. Alloys and other metal-rich compounds of Co are left out in r²SCAN+U, and one of them might lower the mixture.", "The magnetic order is undecided, since the lowest states are too close to rank with confidence."]}, "run_times": {"this_property": ["r²SCAN+U single point with electric field gradients (64 atoms, 150 k-points, spin-polarised): 2.8 min on 16 vCPUs (Intel Xeon).", "r²SCAN+U single point (64 atoms, 150 k-points, spin-polarised): 2.9 min on 16 vCPUs (Intel Xeon).", "Together these used 90 vCPU-minutes."]}}